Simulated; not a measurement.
{"formula": "Ag3SbS3", "space_group": "P2_1/c", "property": "Bader charges", "method": {"name": "r²SCAN, with Bader's analysis of the density", "program": "our DFT code", "known_error": "In our tests on over 100 crystals, our DFT code's and VASP's mean charges of an element differed by 0.01 e in the median, and by about 0.3 e at most, in perchlorates, where our DFT code's match a calculation with all the electrons."}, "notes": ["Sites are numbered by element in the order of the structure's list, and are given only where an element's atoms differ by 0.05 e or more.", "A Bader charge is not an oxidation state: in a salt it's usually smaller, and in an alloy it also counts how the atoms share the space.", "Our own script averages the atoms' charges, and gives any maximum of the density on a bond between two like atoms of a non-metal or metalloid to those atoms.", "The values leave out spin–orbit coupling.", "The remaining notes are on the crystal's structure and ground state.", "r²SCAN puts Cu's and Ag's filled d levels too high, so such a compound's gap is typically 0.6 to 1.1 eV too narrow, and can close."], "structure": {"cell": {"a": 6.91, "b": 16.024, "c": 6.275, "beta": 116.4}, "sites": [["Ag", "4e", 0.0161, 0.2428, 0.3038], ["Ag", "4e", 0.0959, 0.5999, 0.5344], ["Ag", "4e", 0.424, 0.1888, 0.202], ["Sb", "4e", 0.3018, 0.0527, 0.6727], ["S", "4e", 0.0367, 0.6359, 0.9487], ["S", "4e", 0.2752, 0.0556, 0.2651], ["S", "4e", 0.4517, 0.6689, 0.6355]], "relaxed_in": "r²SCAN", "starting_structure": "a measured one from the Crystallography Open Database"}, "values": {"mean_charges_e": {"Ag": 0.39, "Sb": 1.21, "S": -0.8}, "charges_of_unlike_sites_e": {"Ag1": 0.35, "Ag2": 0.41, "Ag3": 0.41}, "mean_basin_volumes_Å3": {"Ag": 19.8, "Sb": 24.1, "S": 24.0}}, "ground_state": {"method": "r²SCAN", "program": "our DFT code", "energy_above_hull_meV_per_atom": 0, "magnetic_order": "none"}, "run_times": {"this_property": ["Our DFT code, r²SCAN single point with Bader charges (28 atoms, 72 k-points): 31 s on 16 vCPUs (AMD EPYC)."]}}